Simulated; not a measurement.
{"formula": "TlBr", "space_group": "Cmcm", "property": "lattice thermal conductivity", "of": {"temperature_K": 600}, "method": {"name": "the phonons' Boltzmann equation by relaxation times, with three-phonon and isotope scattering, and wave-like tunnelling between branches, on forces from r²SCAN+rVV10", "program": "The DFT code and phono3py 4.13, with our own scripts for the force constants", "known_error": "In our tests near 300 K, some in PBEsol, crystals that were too anharmonic for this method or had imaginary modes came out at 0.3 to 4 times the measured value."}, "notes": ["Wavevectors q are in the reciprocal axes of the conventional cell.", "The vibrations are calculated without spin–orbit coupling, which can shift them with such heavy atoms.", "The remaining notes are on the crystal's structure and ground state.", "A real form can lie above another if it is made at high pressure or temperature. DFT can also misrank two forms, as r²SCAN puts rutile above anatase, and hcp Co above bcc.", "Without spin–orbit coupling, the gap in r²SCAN+rVV10 of a halide of Tl or Pb is typically about 10% too narrow.", "With spin–orbit coupling a gap in r²SCAN+rVV10 is usually too narrow, so it needn't be nearer the real one than the gap without."], "caution": "Some of these results are doubtful; see the notes after them.", "values": {"conductivity_W_per_m_K": null}, "structure": {"cell": {"a": 4.31, "b": 12.223, "c": 4.963}, "sites": [["Tl", "4c", 0, 0.1081, 0.25], ["Br", "4c", 0, 0.3628, 0.25]], "relaxed_in": "r²SCAN+rVV10", "starting_structure": "a calculated one from the Materials Project"}, "ground_state": {"method": "r²SCAN+rVV10", "program": "dft", "energy_above_hull_meV_per_atom": 9, "magnetic_order": "none"}, "notes_on_the_results": {"notes": ["The conductivity isn't settled, since the fitted force constants give imaginary phonons, among them a long sound wave of 1i cm⁻¹ at q = (0, 1/7, 0) (in the Brillouin zone of Cmcm), moving the atoms mostly along a, with 72% of its kinetic energy on Tl and 28% on Br, which may be the fit's error or a real instability.", "With the imaginary modes simply left out, phono3py gives 0.40 W/(m K) at 600 K, as a mean over directions, with principal values from 0.31 to 0.49. That is by relaxation times and tunnelling, and without four-phonon scattering. It may be far off, and counts as no value. In our test in DFT, five real crystals with modes of up to 110i cm⁻¹ came out at 0.3 to 1.9 times their measured conductivities.", "A separate calculation of its harmonic spectrum, by frozen waves, found no imaginary mode at its own wavevectors.", "The remaining notes are on the crystal's structure and ground state.", "The crystal lies 9 meV per atom above another structure of this formula, a measured one (COD 9008825) in space group Pm-3m."]}, "run_times": {"this_property": ["Drawing of randomly displaced supercells: 1 s on 4 vCPUs (AMD EPYC).", "r²SCAN+rVV10 single point, 122 runs: from 5 s (16 atoms, 3 k-points) to 17 s (32 atoms, 4 k-points) on 4 vCPUs (AMD EPYC), summing to 20 min.", "r²SCAN+rVV10 single point, 10 runs: from 7 s (28 atoms, 2×2×2 k-mesh) to 10 s (32 atoms, 2×2×2 k-mesh) on 16 vCPUs (AMD EPYC), summing to 84 s.", "r²SCAN DFPT permittivity and Born charges with their ground state (4 atoms, 120 k-points, further k-points of its own for the field's response): 32 s on 4 vCPUs (AMD EPYC).", "phono3py, harmonic phonons, after a fit of force constants to given forces (4 atoms, 3,570 q-points): 11 s on 16 vCPUs (AMD EPYC).", "phono3py, phonon Boltzmann transport by relaxation times with three-phonon scattering, after a fit of force constants to given forces (4 atoms, 3,570 q-points): 4.5 min on 16 vCPUs (AMD EPYC).", "Together these used 3.0 vCPU-hours."]}}